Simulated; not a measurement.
{"formula": "K4UO2(PO4)2", "space_group": "P4_2/nmc", "property": "electronic permittivity and Born charges", "method": {"name": "HSE06 perturbation theory, with the ions held, on the structure from r²SCAN", "program": "dft", "known_error": "In our tests of HSE06 on 19 crystals without moments, the electronic permittivity was typically 2% from the measured one, and at worst 35% too low, but no tested crystal had Pa or a heavier actinide."}, "notes": ["The indices and the reflectance, at normal incidence, hold well below the gap and above the vibrations, and the polarisability is by Clausius and Mossotti's relation. A single permittivity is a mean over directions, and the single index and the reflectance follow from the mean electronic permittivity. The principal indices are listed lowest first, and the birefringence is their spread.", "Tensors have x along a and y in the plane of a and b, and a Born tensor is that of the atom at its site's listed position, with a row for each direction of the field. An element's sites are numbered in the structure's order.", "The structure's stability wasn't tested in HSE06.", "The values leave out spin–orbit coupling.", "The remaining notes are on the crystal's structure and ground state.", "Where empty 5f levels set the gap, that in r²SCAN can be far narrower than a hybrid functional's, and we haven't tested it against measurement.", "With spin–orbit coupling a gap in r²SCAN is usually too narrow, so it needn't be nearer the real one than the gap without."], "values": {"electronic_permittivity": 2.51, "refractive_index": 1.59, "principal_refractive_indices": [1.569, 1.593, 1.593], "birefringence": 0.025, "reflectance_below_the_gap": 0.051, "electronic_polarisability_Å3_per_formula_unit": 22.6, "electronic_permittivity_tensor": [[2.54, 0, 0], [0, 2.54, 0], [0, 0, 2.46]], "born_charges_e": [{"site": "K", "mean": 1.22, "tensor": [[1.21, 0, 0], [0, 1.15, 0.08], [0, 0.13, 1.3]]}, {"site": "U", "mean": 5.22, "tensor": [[5.31, 0, 0], [0, 5.31, 0], [0, 0, 5.05]]}, {"site": "P", "mean": 3.57, "tensor": [[2.88, 0, 0], [0, 4.53, 0], [0, 0, 3.29]]}, {"site": "O1", "mean": -1.42, "tensor": [[-0.72, 0, 0], [0, -0.79, 0], [0, 0, -2.75]]}, {"site": "O2", "mean": -1.57, "tensor": [[-1.39, 0, 0], [0, -1.83, 0.39], [0, 0.52, -1.49]]}, {"site": "O3", "mean": -2.03, "tensor": [[-0.94, 0, 0], [0, -3.81, -0.78], [0, -0.63, -1.34]]}]}, "structure": {"origin_choice": 2, "cell": {"a": 6.901, "c": 11.843}, "sites": [["K", "8g", 0.25, 0.0024, 0.5784], ["U", "2a", 0.75, 0.25, 0.75], ["P", "4d", 0.25, 0.25, 0.331], ["O", "4c", 0.75, 0.25, 0.5961], ["O", "8g", 0.25, 0.0664, 0.902], ["O", "8g", 0.25, 0.075, 0.2457]], "relaxed_in": "r²SCAN", "starting_structure": "a calculated one from the Materials Project"}, "ground_state": {"method": "r²SCAN", "program": "dft", "energy_above_hull_meV_per_atom": 0, "magnetic_order": "none"}, "run_times": {"this_property": ["HSE06 single point (34 atoms, 8 k-points): 2.3 min on 16 vCPUs (Intel Xeon).", "HSE06 DFPT permittivity and Born charges with their ground state (34 atoms, 8 k-points): 11 min on 32 vCPUs (Intel Xeon).", "Together these used 6.5 vCPU-hours."]}}